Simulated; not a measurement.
{"formula": "MnAl2O4", "space_group": "Fd-3m", "property": "relaxed structure and ground state", "method": {"name": "rVV10", "program": "VASP 6.6.1", "in_general": "The crystal is relaxed with density functional theory in VASP, a plane-wave PAW code, using rVV10, a nonlocal van der Waals functional, with spin. DFT starts from a learned potential's guess (PET-MAD or PET-OMat) where that lies near the starting structure, and from the starting structure too where the guess goes far. A few collinear magnetic orders are tried wherever a moment survives, and the relaxation keeps the starting symmetry unless such an order lowers it. All this is at 0 K, for perfectly ordered crystals, without zero-point energy, spin–orbit coupling or a Hubbard U. VASP gives the energies, forces and stresses, and our own optimiser moves the atoms and the cell, with the stress corrected for the finite cutoff.", "caveats": ["This functional's exchange is a GGA's, which makes a magnetic insulator's gap far too narrow, or closes it. In our test rev-vdW-DF2 gave NiCl₂ 1.0 eV, where HSE06 gave 4.2."]}, "notes": ["This functional's exchange is a GGA's, which makes a magnetic insulator's gap far too narrow, or closes it. In our test rev-vdW-DF2 gave NiCl₂ 1.0 eV, where HSE06 gave 4.2."], "values": {"volume_Å3_per_atom": 10.18, "density_g_per_cm3": 4.03, "formation_energy_eV_per_atom": -2.725, "band_gap_eV": 2.14, "least_direct_gap_eV": 2.15, "magnetic_order": "antiferromagnetic", "net_spin_moment_μB_per_formula_unit": 0.0, "largest_atomic_spin_moment_μB": 3.86}, "structure": {"origin_choice": 2, "cell": {"a": 8.291}, "sites": [["Mn", "8a", 0.125, 0.125, 0.125], ["Al", "16d", 0.5, 0.5, 0.5], ["O", "32e", 0.2661, 0.2661, 0.2661]], "relaxed_in": "rVV10", "starting_structure": "a calculated one from the Materials Project", "before_relaxation": {"space_group": "Fd-3m", "origin_choice": 2, "cell": {"a": 8.187}, "sites": [["Mn", "8a", 0.125, 0.125, 0.125], ["Al", "16d", 0.5, 0.5, 0.5], ["O", "32e", 0.2664, 0.2664, 0.2664]]}}, "notes_on_the_results": {"notes": ["Relaxed MnAl₂O₄: space group Fd-3m, 14 atoms in the primitive cell, 10.18 Å³ per atom, 4.03 g/cm³", "Neighbours: Mn has 4 O at 2.03 Å [MnO₄ tetrahedron]. Al has 6 O at 1.95 Å [AlO₆ octahedron, angles 82 to 98°]. O has 3 Al at 1.95 Å and 1 Mn at 2.03 Å. The shortest Al–Al distance is 2.93 Å, Mn–Al 3.44 Å and Mn–Mn 3.59 Å.", "Formation energy: −2.725 eV per atom, from antiferromagnetic γ-Mn (space group I4/mmm, not its usual form), fcc Al (space group Fm-3m) and O₂ molecules.", "Magnetism: antiferromagnetic, with no net moment. Spins are opposed in all of the Mn–Mn pairs at 3.59 Å. The spins form alternating (100) layers, 2.1 Å apart. The moments within atomic spheres, whose radii are about 0.4 of each atom's shortest bond and so grow with it, are Mn ±3.86, O ±0.05 μB.", "This is the lowest state found from five collinear starts. On the structure relaxed from parallel spins, rougher runs with fewer k-points give the states these energies in meV per Mn, by the share of Mn–Mn pairs that are opposed: this order (all at 3.59 Å), −63; 3/4 at 3.59 Å, −52; half at 3.59 Å, −37; 1/4 at 3.59 Å, −21; parallel, 0. With the full k-points, and relaxed only where that promised a gain, this state lies 63 meV per Mn below parallel spins. This order promised next to none, so its structure is the one to which the parallel start relaxed.", "Band gap (rVV10): 2.14 eV, indirect, from a point near k = (0.29, 0.29, 0) to Γ. The least direct gap is 2.15 eV, at Γ. Here k is in the reciprocal axes of the conventional cell."]}, "run_times": {"this_calculation": ["VASP, rVV10 single point, 6 runs (14 atoms, spin-polarised): from 34 s (3×3×3 k-mesh, light settings) to 83 s (5×5×5 k-mesh) on 16 vCPUs (AMD EPYC), summing to 5.1 min.", "VASP, rVV10 single point, 3 runs (28 atoms, 32 k-points, spin-polarised, light settings): 85 s to 1.8 min each on 32 vCPUs, summing to 4.9 min.", "The learned potential PET-OMat, finite-difference Hessian to precondition DFT's relaxation (14 atoms): 12 s on 4 vCPUs (AMD EPYC).", "VASP, rVV10 relaxation (14 atoms, 3×3×3 k-mesh, spin-polarised, 3 steps): 1.8 min on 16 vCPUs (AMD EPYC).", "VASP, rVV10 single point with band energies (14 atoms, 5×5×5 k-mesh, bands at 42 k-points, spin-polarised): 2.2 min on 16 vCPUs (AMD EPYC).", "Together these used 5.1 vCPU-hours."]}}